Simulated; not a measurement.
{"series": "cyclo[SiSiSi]* → SiSiSi*, on the clean faces of conductors", "what_changes": "the face", "about": "These values are gathered from the members' own records, and the series may have further members that aren't given here. A pair of members is compared in the methods that have both. The methods disagree on it if two put it in opposite orders, each by more than any stated margin, and it's otherwise too close to tell if one is within that margin. Signs are counted likewise. A percentage is null where the mean size is within the margin. Agreement between methods doesn't show that they're right.", "quantities": [{"quantity": "the reaction's energy, in eV", "methods_and_checks": ["Plane-wave PAW DFT. rev-vdW-DF2 made the structures and vibrations, from starts that learned potentials proposed, and r²SCAN+rVV10, optB88-vdW and RPBE are single points on those structures. optB88-vdW is close kin to rev-vdW-DF2, so their agreement shows little, and RPBE has no dispersion, so it binds large fragments too weakly. A star marks what is adsorbed. Each fragment is alone in its cell on a clean face, where a film that grows is crowded and rough. Energies are electronic, with no zero-point energy unless they say so. Against 9 binding energies of H, O and small molecules on Ru, Rh and Ir, derived from measurements, the mean absolute error was 0.33 eV (29% of the mean size) in rev-vdW-DF2, 0.49 (43%) in r²SCAN+rVV10, 0.33 (29%) in optB88-vdW and 0.29 (25%) in RPBE. In rev-vdW-DF2, all of them were too strong. RPBE's error is mostly that of NH₃ and two alkanes, which it binds too weakly or not at all. In rev-vdW-DF2, 7 differences between them of over 0.2 eV (0.61 on average) were 25% off, and 100% had the right sign. So rev-vdW-DF2 missed our pass mark (0.2 eV and 25%, with differences under 50% off and 85% right in sign). Trends between faces are barely tested. No measured case had a halogen, a precursor or a large ligand, or was on Mo or a compound. No measured case had B, Si, P, a bare cluster or a C–C scission, and the error in an energy of formation grows with each atom."], "members": [{"member": "Mo(321)", "note": "cyclo[SiSiSi]* has Si and Si 2.73 Å apart, well beyond a single bond, so they're neighbours with at most a weak bond, and parting them may be no more than a hop. SiSiSi* has Si and Si 2.88 Å apart, well beyond a single bond, so they're neighbours with at most a weak bond, and parting them may be no more than a hop.", "rev-vdW-DF2": -1.52, "r²SCAN+rVV10": -1.67, "optB88-vdW": -1.44, "RPBE": -1.45}, {"member": "Rh(111)", "note": "cyclo[SiSiSi]* has Si and Si 2.82 Å apart, well beyond a single bond, so they're neighbours with at most a weak bond, and parting them may be no more than a hop. SiSiSi* has Si and Si 2.81 Å apart, well beyond a single bond, so they're neighbours with at most a weak bond, and parting them may be no more than a hop.", "rev-vdW-DF2": 0.06, "r²SCAN+rVV10": 0.09, "optB88-vdW": 0.04, "RPBE": 0.13}, {"member": "Ru(0001)", "note": "cyclo[SiSiSi]* has Si and Si 2.67 Å apart, well beyond a single bond, so they're neighbours with at most a weak bond, and parting them may be no more than a hop. SiSiSi* has Si and Si 2.73 Å apart, well beyond a single bond, so they're neighbours with at most a weak bond, and parting them may be no more than a hop.", "rev-vdW-DF2": 0.2, "r²SCAN+rVV10": 0.26, "optB88-vdW": 0.16, "RPBE": 0.28}, {"member": "Ru(10-15)", "note": "cyclo[SiSiSi]* has Si and Si 2.83 Å apart, well beyond a single bond, so they're neighbours with at most a weak bond, and parting them may be no more than a hop. SiSiSi* has Si and Si 2.82 Å apart, well beyond a single bond, so they're neighbours with at most a weak bond, and parting them may be no more than a hop.", "rev-vdW-DF2": -0.92, "r²SCAN+rVV10": -1.0, "optB88-vdW": -0.87, "RPBE": -0.84}], "agreement": {"margin": 0.05, "all methods but RPBE": {"on_each_member's_sign": {"agree": 3, "disagree": 0, "too_close_to_tell": 1}, "on_each_pair's_order": {"agree": 6, "disagree": 0}}, "all methods": {"on_each_member's_sign": {"agree": 3, "disagree": 0, "too_close_to_tell": 1}, "on_each_pair's_order": {"agree": 6, "disagree": 0}}, "r²SCAN+rVV10 against rev-vdW-DF2": {"on_each_member's_sign": {"agree": 4, "disagree": 0}, "on_each_pair's_order": {"agree": 6, "disagree": 0}, "mean_difference": -0.035, "mean_absolute_difference_as_percent_of_the_mean_size": 11.9, "mean_absolute_difference_in_changes_between_members_as_percent_of_their_mean_size": 12.1}, "optB88-vdW against rev-vdW-DF2": {"on_each_member's_sign": {"agree": 3, "disagree": 0, "too_close_to_tell": 1}, "on_each_pair's_order": {"agree": 6, "disagree": 0}, "mean_difference": 0.0175, "mean_absolute_difference_as_percent_of_the_mean_size": 7.0, "mean_absolute_difference_in_changes_between_members_as_percent_of_their_mean_size": 7.0}, "RPBE against rev-vdW-DF2": {"on_each_member's_sign": {"agree": 4, "disagree": 0}, "on_each_pair's_order": {"agree": 6, "disagree": 0}, "mean_difference": 0.075, "mean_absolute_difference_as_percent_of_the_mean_size": 11.1, "mean_absolute_difference_in_changes_between_members_as_percent_of_their_mean_size": 0.7}}}, {"quantity": "the barrier, as the rise from the reactants to the highest of them, the top and the products, in eV", "methods_and_checks": ["Plane-wave PAW DFT. rev-vdW-DF2 made the structures and vibrations, from starts that learned potentials proposed, and r²SCAN+rVV10, optB88-vdW and RPBE are single points on those structures. optB88-vdW is close kin to rev-vdW-DF2, so their agreement shows little, and RPBE has no dispersion, so it binds large fragments too weakly. A star marks what is adsorbed. Each fragment is alone in its cell on a clean face, where a film that grows is crowded and rough. Energies are electronic, with no zero-point energy unless they say so. Against 15 barriers of small molecules on Ru, Rh, Ir and NiAl, derived from measurements (three are those of functionals that match molecular beams, one of them RPBE), the mean absolute error was 0.41 eV (46% of the mean size) in rev-vdW-DF2, 0.50 (55%) in r²SCAN+rVV10, 0.35 (39%) in optB88-vdW and 0.16 (18%) in RPBE. On average rev-vdW-DF2 put the 7 from the gas 0.56 eV (77%) too low, the 5 splittings on the surface 0.29 eV (31%) too low and the 3 recombinations 0.28 eV (22%) too high. In rev-vdW-DF2, 29 differences between them of over 0.2 eV (0.87 on average) were 58% off, and 86% had the right sign. So rev-vdW-DF2 missed our pass mark (0.2 eV and 25%, with differences under 50% off and 85% right in sign). RPBE met it. Trends between faces are barely tested. No measured case had a halogen, a precursor or a large ligand, or was on Mo or a silicide. No measured case had B, Si, P, a bare cluster or a C–C scission, and the error in an energy of formation grows with each atom."], "members": [{"member": "Mo(321)", "note": "cyclo[SiSiSi]* has Si and Si 2.73 Å apart, well beyond a single bond, so they're neighbours with at most a weak bond, and parting them may be no more than a hop. SiSiSi* has Si and Si 2.88 Å apart, well beyond a single bond, so they're neighbours with at most a weak bond, and parting them may be no more than a hop. On a rigid slab the saddle has no imaginary mode, so its lowest one is left out of the rates.", "rev-vdW-DF2": 0.08, "r²SCAN+rVV10": 0.12, "optB88-vdW": 0.07, "RPBE": 0.14}, {"member": "Ru(0001)", "note": "cyclo[SiSiSi]* has Si and Si 2.67 Å apart, well beyond a single bond, so they're neighbours with at most a weak bond, and parting them may be no more than a hop. SiSiSi* has Si and Si 2.73 Å apart, well beyond a single bond, so they're neighbours with at most a weak bond, and parting them may be no more than a hop.", "rev-vdW-DF2": 0.37, "r²SCAN+rVV10": 0.47, "optB88-vdW": 0.33, "RPBE": 0.43}, {"member": "Ru(10-15)", "note": "cyclo[SiSiSi]* has Si and Si 2.83 Å apart, well beyond a single bond, so they're neighbours with at most a weak bond, and parting them may be no more than a hop. SiSiSi* has Si and Si 2.82 Å apart, well beyond a single bond, so they're neighbours with at most a weak bond, and parting them may be no more than a hop.", "rev-vdW-DF2": 0.97, "r²SCAN+rVV10": 1.04, "optB88-vdW": 0.89, "RPBE": 0.99}], "agreement": {"margin": 0.05, "all methods but RPBE": {"on_each_member's_sign": {"agree": 3, "disagree": 0}, "on_each_pair's_order": {"agree": 3, "disagree": 0}}, "all methods": {"on_each_member's_sign": {"agree": 3, "disagree": 0}, "on_each_pair's_order": {"agree": 3, "disagree": 0}}, "r²SCAN+rVV10 against rev-vdW-DF2": {"on_each_member's_sign": {"agree": 3, "disagree": 0}, "on_each_pair's_order": {"agree": 3, "disagree": 0}, "mean_difference": 0.07, "mean_absolute_difference_as_percent_of_the_mean_size": 14.8, "mean_absolute_difference_in_changes_between_members_as_percent_of_their_mean_size": 6.7}, "optB88-vdW against rev-vdW-DF2": {"on_each_member's_sign": {"agree": 3, "disagree": 0}, "on_each_pair's_order": {"agree": 3, "disagree": 0}, "mean_difference": -0.0433, "mean_absolute_difference_as_percent_of_the_mean_size": 9.2, "mean_absolute_difference_in_changes_between_members_as_percent_of_their_mean_size": 7.9}, "RPBE against rev-vdW-DF2": {"on_each_member's_sign": {"agree": 3, "disagree": 0}, "on_each_pair's_order": {"agree": 3, "disagree": 0}, "mean_difference": 0.0467, "mean_absolute_difference_as_percent_of_the_mean_size": 9.9, "mean_absolute_difference_in_changes_between_members_as_percent_of_their_mean_size": 4.5}}}]}